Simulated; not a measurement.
{"formula": "PdSe", "space_group": "P4_2/mbc", "property": "relaxed structure and ground state", "method": {"name": "revPBE", "program": "dft", "in_general": "The crystal is relaxed with density functional theory in a plane-wave PAW code, using revPBE, a GGA functional, with spin. DFT starts from a learned potential's guess (PET-MAD or PET-OMat) where that lies near the starting structure, and from the starting structure too where the guess goes far. A few collinear magnetic orders are tried wherever a moment survives, and the relaxation keeps the starting symmetry unless such an order lowers it. All this is at 0 K, for perfectly ordered crystals, without zero-point energy, spin–orbit coupling, a Hubbard U or long-range dispersion forces."}, "values": {"volume_Å3_per_atom": 20.96, "density_g_per_cm3": 7.34, "formation_energy_eV_per_atom": -0.288, "band_gap_eV": 0.19, "least_direct_gap_eV": 0.3, "magnetic_order": "none"}, "structure": {"cell": {"a": 11.847, "c": 7.169}, "sites": [["Pd", "8g", 0.1134, 0.6134, 0.25], ["Pd", "8h", 0.0448, 0.131, 0], ["Pd", "8h", 0.2301, 0.3581, 0], ["Se", "8g", 0.4042, 0.9042, 0.25], ["Se", "16i", 0.1113, 0.8234, 0.2228]], "relaxed_in": "revPBE", "starting_structure": "a measured one from the Crystallography Open Database", "before_relaxation": {"space_group": "P4_2/mbc", "cell": {"a": 11.565, "c": 6.998}, "sites": [["Pd", "8g", 0.1126, 0.6126, 0.25], ["Pd", "8h", 0.0451, 0.1307, 0], ["Pd", "8h", 0.2318, 0.3578, 0], ["Se", "8g", 0.4033, 0.9033, 0.25], ["Se", "16i", 0.1101, 0.823, 0.2248]]}}, "measured": ["Measured at 153 K: a = 11.565 Å and c = 6.998 Å (Zeitschrift für Kristallographie - New Crystal Structures 216, 485, 2001; COD 8101145). The relaxed volume is 7.5% larger. In the measured cell, the relaxed fractional coordinates put every atom within 0.02 Å of its measured place."], "notes_on_the_results": {"notes": ["Relaxed PdSe: space group P4_2/mbc, 48 atoms in the primitive cell, 20.96 Å³ per atom, 7.34 g/cm³", "Neighbours: Pd1 has 4 Se at 2.49 Å [PdSe₄ square, angles 80 to 94°]. Pd2 has 4 Se (2 at 2.50 and 2 at 2.54 Å) [PdSe₄ square, angles 79 to 103°]. Pd3 has 4 Se (2 at 2.46 and 2 at 2.50 Å) [PdSe₄ square, angles 79 to 94°]. Se1 has 4 Pd (2 at 2.46 and 2 at 2.49 Å). Se2 has 4 Pd (1 at 2.49, 2 at 2.50 and 1 at 2.54 Å). The shortest Pd–Pd distance is 3.28 Å.", "Formation energy: −0.288 eV per atom, from fcc Pd (space group Fm-3m, ferromagnetic in revPBE, unlike the real metal) and trigonal Se (space group P3_121).", "Magnetism: no moments survive from a start with parallel spins.", "Band gap (revPBE): 0.19 eV, indirect, from Γ to a point near k = (0.42, 0, 0.5). The least direct gap is 0.30 eV, at a point near k = (0.01, 0.01, 0.38). Here k is in the reciprocal axes of the conventional cell."]}, "run_times": {"this_calculation": ["The learned potential PET-MAD, first guess at the structure, which DFT may not use (48 atoms): 14 s on 4 vCPUs (AMD EPYC).", "revPBE single point, 3 runs (48 atoms): from 3.2 min (16 k-points, light settings) to 5.7 min (16 k-points, spin-polarised, light settings) on 4 vCPUs (Intel Xeon), summing to 13 min.", "revPBE single point, 2 runs (48 atoms): 24 s (54 k-points) and 34 s (64 k-points) on 16 vCPUs (AMD EPYC).", "revPBE relaxation (48 atoms, 24 k-points, 6 steps): 31 s on 16 vCPUs (AMD EPYC).", "revPBE single point with band energies, 4 runs (48 atoms, 24 k-points): from 22 s (bands at 12 k-points) to 39 s (bands at 25 k-points) on 16 vCPUs (AMD EPYC), summing to 2.1 min.", "Together these used 1.8 vCPU-hours."]}}